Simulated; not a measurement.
{"formula": "Pd2HfAl", "space_group": "Fm-3m", "property": "relaxed structure and ground state", "method": {"name": "MS2", "program": "VASP 6.6.1", "in_general": "The crystal is relaxed with density functional theory in VASP, a plane-wave PAW code, using MS2, a meta-GGA functional, with spin. DFT starts from a learned potential's guess (PET-MAD or PET-OMat) where that lies near the starting structure, and from the starting structure too where the guess goes far. A few collinear magnetic orders are tried wherever a moment survives, and the relaxation keeps the starting symmetry unless such an order lowers it. All this is at 0 K, for perfectly ordered crystals, without zero-point energy, spin–orbit coupling, a Hubbard U or long-range dispersion forces. VASP gives the energies, forces and stresses, and our own optimiser moves the atoms and the cell, with the stress corrected for the finite cutoff. In our tests, runs on one structure settled in states up to 0.17 eV per atom apart, and volumes were up to 8% too small."}, "structure": {"cell": {"a": 6.353}, "sites": [["Pd", "8c", 0.25, 0.25, 0.25], ["Hf", "4a", 0, 0, 0], ["Al", "4b", 0.5, 0.5, 0.5]], "relaxed_in": "MS2", "starting_structure": "a calculated one from the Materials Project", "before_relaxation": {"space_group": "Fm-3m", "cell": {"a": 6.379}, "sites": [["Pd", "8c", 0.25, 0.25, 0.25], ["Hf", "4a", 0, 0, 0], ["Al", "4b", 0.5, 0.5, 0.5]]}}, "values": {"volume_Å3_per_atom": 16.03, "density_g_per_cm3": 10.83, "formation_energy_eV_per_atom": -0.826, "band_gap_eV": 0.0, "magnetic_order": "none"}, "notes_on_the_results": {"notes": ["Relaxed Pd₂HfAl: space group Fm-3m, 4 atoms in the primitive cell, 16.03 Å³ per atom, 10.83 g/cm³", "Neighbours: Pd has 4 Hf at 2.75 Å, 4 Al at 2.75 Å and 6 Pd at 3.18 Å. Hf has 8 Pd at 2.75 Å and 6 Al at 3.18 Å. Al has 8 Pd at 2.75 Å and 6 Hf at 3.18 Å.", "Formation energy: −0.826 eV per atom, from fcc Pd (space group Fm-3m, ferromagnetic in MS2, unlike the real metal), hcp Hf (space group P6_3/mmc) and fcc Al (space group Fm-3m).", "Magnetism: no moments. No lower state came from starting with parallel spins.", "Band gap (MS2): none, so it is a metal. The density of states at the Fermi level, averaged over about 0.1 eV, is 0.57 per eV per atom."]}, "run_times": {"this_calculation": ["VASP, MS2 single point, 3 runs (4 atoms, light settings): from 38 s (7×7×7 k-mesh) to 82 s (4×4×4 k-mesh, spin-polarised) on 4 vCPUs, summing to 2.9 min.", "The learned potential PET-OMat, finite-difference Hessian to precondition DFT's relaxation, 2 runs (4 atoms): 7 s each on 4 vCPUs.", "VASP, MS2 relaxation, 2 runs (4 atoms, 3 steps): 1.9 min (7×7×7 k-mesh) and 5.7 min (12×12×12 k-mesh) on 4 vCPUs.", "VASP, MS2 single point with band energies (4 atoms, 9×9×9 k-mesh, bands at 72 k-points): 2.1 min on 4 vCPUs (AMD EPYC).", "Together these used 51 vCPU-minutes."]}}